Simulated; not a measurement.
{"formula": "CrFe4Ga", "space_group": "Imma", "property": "electric field gradients and quadrupole couplings", "method": {"name": "r²SCAN", "program": "dft", "known_error": "In our tests on 74 crystals, none a known magnet or with a U, 83 quadrupole couplings lay typically 10% from the measured ones, but small ones can be far off, and in four salts with nearly degenerate d orbitals Fe's Mössbauer splittings were mostly 1.6 to 3 times too large."}, "notes": ["The gradients are for atoms at rest. Vzz is the tensor's principal value of largest size. A coupling is the size of eQVzz/h, for the isotope's tabulated quadrupole moment Q (Stone, IAEA, INDC(NDS)-0833, 2021). A site's number counts its element's sites in the structure's order.", "The gradients are those of the magnetic state, whose order, uneven filling of the orbitals or slight distortion can give a site a gradient or an asymmetry that the structure's symmetry forbids. Where it makes a site's atoms differ, the largest is given. An NQR line leaves out the hyperfine field of that order, which would split it.", "The remaining notes are on the crystal's structure and ground state.", "r²SCAN puts the magnetic metals Cr, Fe and Co too low in energy beside many of their compounds, so one that has been made can seem unstable, most of all where that element is among its competing phases.", "r²SCAN can give a metal moments that are too large, or that the real one lacks, and can choose the wrong order."], "caution": "Some of these results are doubtful; see the notes after them.", "values": {"sites": {"Cr": {"Vzz_1e21_V_per_m2": -1.61, "asymmetry": 0.45, "isotope": "53Cr", "quadrupole_coupling_size_MHz": 5.85, "highest_NQR_line_MHz": 3.02}, "Fe1": {"Vzz_1e21_V_per_m2": -1.42, "asymmetry": 0.64}, "Fe2": {"Vzz_1e21_V_per_m2": 1.69, "asymmetry": 0.21}, "Ga": {"Vzz_1e21_V_per_m2": 1.93, "asymmetry": 0.9, "Vzz_axis": "along c", "isotope": "69Ga", "quadrupole_coupling_size_MHz": 7.97, "highest_NQR_line_MHz": 4.49}}}, "structure": {"cell": {"a": 4.178, "b": 8.493, "c": 8.322}, "sites": [["Cr", "4e", 0, 0.25, 0.1286], ["Fe", "8h", 0, 0.0793, 0.8776], ["Fe", "8h", 0, 0.0739, 0.3714], ["Ga", "4e", 0, 0.25, 0.6174]], "relaxed_in": "r²SCAN", "starting_structure": "a calculated one from the Alexandria database"}, "ground_state": {"method": "r²SCAN", "program": "dft", "energy_above_hull_meV_per_atom": 131, "magnetic_order": "ferrimagnetic"}, "notes_on_the_results": {"notes": ["By Löwdin's projections, Ga's p orbital along the axis of Vzz holds 0.93 electrons, and the two across it 0.99 each on average. These counts move charge from anions to cations, so they compare only between sites with like neighbours, and to about 0.03 electron. In our tests an imbalance of under 0.2 electron followed the gradient poorly.", "At Cr, Fe1 and Fe2, a coarser mesh of k-points may change the gradient by up to a quarter, or by 0.04 × 10²¹ V/m² where it is small.", "Where the asymmetry is near 1, Vzz's sign and axis say little."]}, "run_times": {"this_property": ["r²SCAN single point with electric field gradients, 2 runs (12 atoms, spin-polarised): 52 s (576 k-points) and 82 s (1,215 k-points) on 16 vCPUs (AMD EPYC).", "r²SCAN single point (12 atoms, 576 k-points, spin-polarised): 52 s on 16 vCPUs (AMD EPYC).", "Together these used 50 vCPU-minutes."]}}